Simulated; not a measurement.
{"formula": "PbZnF6", "space_group": "R-3", "property": "effective masses", "method": {"name": "r²SCAN without spin–orbit coupling or phonons, as the bare bands' conductivity masses, averaged over each edge's carriers at 300 K", "program": "The DFT code and BoltzTraP2 26.3.1", "known_error": "In our tests against HSE06 with spin–orbit coupling, r²SCAN's mean masses were 8% off for the electrons of 12 semiconductors and 13% off for the holes of nine, which were mostly too light."}, "notes": ["A carrier's mass is the harmonic mean over directions.", "The distance to the next band is the least at one k-point, among the states within 0.1 eV of the edge.", "The remaining notes are on the crystal's structure and ground state.", "The gap of a halide in r²SCAN is typically 25 to 35% too narrow, by our tests."], "structure": {"cell": {"a": 5.173, "c": 14.321}, "sites": [["Pb", "3a", 0, 0, 0], ["Zn", "3b", 0, 0, 0.5], ["F", "18f", 0.0073, 0.3621, 0.2488]], "relaxed_in": "r²SCAN", "starting_structure": "a measured one from the Crystallography Open Database"}, "values": {"electron_mass_mₑ": 0.67, "electron_masses_by_direction_mₑ": {"in the ab plane": 0.71, "along c": 0.61}, "electron_density_of_states_mass_mₑ": 0.66, "effective_density_of_conduction_states_at_300_K_per_cm3": 1.3e+19, "conduction_bottom_at": "Γ", "distance_to_the_next_conduction_band_eV": "over 5", "hole_mass_mₑ": 2.6, "hole_masses_by_direction_mₑ": {"in the ab plane": 3.0, "along c": 2.0}, "hole_density_of_states_mass_mₑ": 12, "effective_density_of_valence_states_at_300_K_per_cm3": 1e+21, "valence_top_at": "Γ", "distance_to_the_next_valence_band_eV": 0.0}, "ground_state": {"method": "r²SCAN", "program": "dft", "energy_above_hull_meV_per_atom": 0, "magnetic_order": "none"}, "notes_on_the_results": {"notes": ["Electrons, whose edge lies at Γ: 0.71 mₑ in the ab plane and 0.61 along c, with a harmonic mean of 0.67. Their density-of-states mass, with all bands and valleys, is 0.66 mₑ. At the edge's own wavevector, the next band lies 7.01 eV higher. Among the states within 0.1 eV of the edge, that vertical distance falls to about 6.68 eV.", "Two bands meet at the valence top."]}, "run_times": {"this_property": ["r²SCAN single point with band energies, 2 runs (8 atoms, 98 k-points): 5 s (bands at 1 k-point) and 8 s (bands at 78 k-points) on 4 vCPUs (AMD EPYC).", "r²SCAN single point with band energies, 4 runs (8 atoms, 98 k-points): from 5 s to 7 s (both of those: bands at 320 k-points) on 16 vCPUs (AMD EPYC), summing to 26 s.", "BoltzTraP2, band interpolation and Boltzmann transport (8 atoms, 3 bands, 602 irreducible k-points): 9 s on 4 vCPUs (AMD EPYC).", "Together these used 8.4 vCPU-minutes."]}}